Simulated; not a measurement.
{"formula": "Hg3BeSe4", "space_group": "I-42m", "property": "Seebeck coefficient against doping and temperature", "of": {"carriers": "holes"}, "method": {"name": "Boltzmann equation at a constant relaxation time, on r²SCAN's bands with spin–orbit coupling and without rVV10", "program": "The DFT code and BoltzTraP2 26.3.1", "known_error": "In our tests on 18 doped crystals with gaps under 1 eV in r²SCAN, it missed 76 measured coefficients by 24 μV/K in the median, and nine in ten by under 100."}, "notes": ["BoltzTraP2 interpolated the bands from 126 k-points that symmetry leaves distinct, and misses further points near the edges by about 1 meV.", "The undoped values hang on the gap, and the coefficient above all on the assumption that electrons and holes have the same relaxation time. At 300 K they hold only for a perfect crystal, since a real one's defects can outnumber so few carriers.", "Each mass is that of one parabolic band with as many holes and the same conductivity or Seebeck coefficient. Those are of the holes alone, and count the undoped crystal's own among them.", "The values without an axis are for grains of all orientations side by side.", "While one sign of carrier conducts, the coefficient depends on how the relaxation time changes with energy, and not on its length. The second set of values has scattering in proportion to the density of states, which in doped crystals missed measurements by more, nearly always falling short, and sometimes had the wrong sign.", "Doping only moves the Fermi level in the static crystal's bands, which is crude at 10²¹ per cm³. Phonon drag and polarons are left out, and whether the crystal can be so doped or so heated isn't calculated."], "caution": "Some of these results are doubtful; see the notes after them.", "structure": {"cell": {"a": 5.894, "c": 11.666}, "sites": [["Hg", "2a", 0, 0, 0], ["Hg", "4d", 0, 0.5, 0.25], ["Be", "2b", 0, 0, 0.5], ["Se", "8i", 0.2191, 0.2191, 0.3886]], "relaxed_in": "r²SCAN+rVV10", "starting_structure": "a calculated one from the Alexandria database"}, "values": {"net_doping_per_cm3": [1e+18, 1e+19, 1e+20, 1e+21], "seebeck_coefficient_microvolt_per_K": {"300 K": [446, 272, 134, 54], "600 K": [-70, 366, 228, 103], "900 K": [-117, 115, 288, 141]}, "seebeck_coefficient_with_scattering_by_density_of_states_microvolt_per_K": {"300 K": [201, 104, 60, 14], "600 K": [-225, -233, 83, 31], "900 K": [-122, -188, -124, 45]}, "seebeck_coefficient_by_axis_microvolt_per_K": {"a": {"300 K": [433, 263, 132, 52], "600 K": [-87, 356, 225, 102], "900 K": [-125, 92, 284, 140]}, "c": {"300 K": [477, 292, 137, 57], "600 K": [-27, 384, 234, 106], "900 K": [-98, 164, 296, 143]}}, "conductivity_over_relaxation_time_1e18_per_ohm_m_s": {"300 K": [0.044, 0.4, 3.4, 29], "600 K": [0.16, 0.36, 3.2, 28], "900 K": [0.86, 0.63, 3.0, 26]}, "conductivity_over_relaxation_time_by_axis_1e18_per_ohm_m_s": {"a": {"300 K": [0.046, 0.41, 3.4, 28], "600 K": [0.17, 0.36, 3.2, 27], "900 K": [0.92, 0.65, 2.9, 25]}, "c": {"300 K": [0.038, 0.37, 3.5, 32], "600 K": [0.14, 0.36, 3.4, 31], "900 K": [0.73, 0.59, 3.2, 28]}}, "undoped_seebeck_coefficient_microvolt_per_K": {"300 K": -354, "600 K": -184, "900 K": -131}, "undoped_seebeck_coefficient_with_scattering_by_density_of_states_microvolt_per_K": {"300 K": -378, "600 K": -173, "900 K": -113}, "undoped_seebeck_coefficient_by_axis_microvolt_per_K": {"a": {"300 K": -358, "600 K": -189, "900 K": -136}, "c": {"300 K": -345, "600 K": -171, "900 K": -117}}, "undoped_conductivity_over_relaxation_time_1e18_per_ohm_m_s": {"300 K": 0.0087, "600 K": 0.26, "900 K": 0.95}, "undoped_conductivity_over_relaxation_time_by_axis_1e18_per_ohm_m_s": {"a": {"300 K": 0.0096, "600 K": 0.28, "900 K": 1.0}, "c": {"300 K": 0.0068, "600 K": 0.21, "900 K": 0.8}}, "undoped_carriers_of_each_sign_per_cm3": {"300 K": 1.4e+16, "600 K": 5.8e+17, "900 K": 2.8e+18}, "fermi_level_below_the_valence_band_top_eV": {"300 K": [-0.05, 0.01, 0.1, 0.29], "600 K": [-0.19, -0.08, 0.06, 0.27], "900 K": [-0.28, -0.19, -0.01, 0.24]}, "conductivity_mass_in_electron_masses": {"300 K": [0.65, 0.71, 0.83, 0.97], "600 K": [0.83, 0.83, 0.87, 1.0], "900 K": [0.93, 0.93, 0.95, 1.1]}, "seebeck_mass_in_electron_masses": {"300 K": [0.71, 0.81, 1.1, 1.8], "600 K": [1.2, 1.2, 1.3, 1.9], "900 K": [1.5, 1.5, 1.5, 1.9]}, "highest_power_factor_over_relaxation_time_1e10_W_per_m_K2_s": {"300 K": 8.5, "600 K": 30, "900 K": 52}, "doping_at_that_power_factor_per_cm3": {"300 K": 1e+21, "600 K": 1e+21, "900 K": 1e+21}, "seebeck_coefficient_at_that_power_factor_microvolt_per_K": {"300 K": 54, "600 K": 103, "900 K": 141}, "with_a_coefficient_of_at_least_100_microvolt_per_K": {"highest_power_factor_over_relaxation_time_1e10_W_per_m_K2_s": {"300 K": 6.6}, "doping_at_that_power_factor_per_cm3": {"300 K": 2e+20}, "seebeck_coefficient_at_that_power_factor_microvolt_per_K": {"300 K": 100}}, "gap_of_these_bands_eV": 0.24}, "ground_state": {"method": "r²SCAN+rVV10", "program": "dft", "energy_above_hull_meV_per_atom": 38, "magnetic_order": "none"}, "notes_on_the_results": {"notes": ["The undoped crystal's own electrons and holes change the coefficient by 10 μV/K or more up to 10¹⁹ per cm³ at 600 K and up to 10¹⁹ at 900 K, and the second set's often at heavier doping and lower temperature too. Those values, of which some even have their sign reversed, hang on the gap, and on giving electrons and holes the same relaxation time. r²SCAN usually makes a gap too narrow. HSE06 gives these bands a gap of 0.71 eV.", "The bands have a gap of 0.24 eV, against a gap of 0.33 eV without spin–orbit coupling.", "Within 0.3 eV of their top, the valence bands have maxima at Γ (one valley) and at Γ (one valley, 0.08 eV lower).", "The highest power factor is sought among the dopings of 10¹⁷ to 10²¹ per cm³ that give the coefficient the carriers' own sign, and leave the Fermi level within 0.5 eV of the gap. At 300, 600 and 900 K it is still rising at one of those limits. At 300 K its coefficient is under 100 μV/K in size, so the carriers' own conduction of heat would leave a poor thermoelectric.", "The remaining notes are on the crystal's structure and ground state.", "In r²SCAN+rVV10, a gap as narrow as this crystal's is often half the real one, or less."]}, "run_times": {"this_property": ["r²SCAN single point, 2 runs (8 atoms): 8 s (200 k-points) and 11 s (75 k-points) on 4 vCPUs.", "r²SCAN single point with band energies, 3 runs (8 atoms, 147 k-points): from 15 s to 18 s (both of those: bands at 3 k-points) on 4 vCPUs (Intel Xeon), summing to 49 s.", "r²SCAN+SOC single point with band energies, 2 runs (8 atoms, 5×5×5 k-mesh): 28 s (bands at 12 k-points) and 73 s (bands at 27 k-points) on 4 vCPUs (Intel Xeon 6975P-C).", "r²SCAN+SOC single point with band energies, 2 runs (8 atoms, 5×5×5 k-mesh): 15 s (bands at 38 k-points) and 20 s (bands at 77 k-points) on 16 vCPUs (AMD EPYC).", "BoltzTraP2, band interpolation and Boltzmann transport (8 atoms, 10 bands, 126 irreducible k-points): 8 s on 4 vCPUs (AMD EPYC).", "BoltzTraP2, band interpolation and search for valleys (8 atoms, 10 bands, 126 irreducible k-points): 10 s on 4 vCPUs (AMD EPYC).", "Together these used 22 vCPU-minutes."]}}